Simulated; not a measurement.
{"formula": "Ba2Ag3Al5", "space_group": "Ibam", "property": "optical response and colour of a metal", "method": {"name": "r²SCAN", "program": "dft", "known_error": "In our tests on 21 metals, its reflectance near 633 nm missed the measured one by 4 percentage points in the median, but by 19 to 28 in copper, TiN and AuAl₂, and in an earlier test by 38 in VN."}, "notes": ["The spectrum is that of independent particles, without local fields or spin–orbit coupling. The free electrons' damping isn't calculated, but taken as 0.1 eV. The transitions between bands are smeared by 0.1 eV, and their lifetimes, which would smooth peaks and dips, are left out.", "A reflectance is a flat surface's at normal incidence, and the colour is that of its mirror reflection in daylight. They and ε are means over polarisations. The film is free-standing and has that mean ε, and the sunlight is AM1.5G. The sphere is far smaller than the wavelength, and a value for a range is a mean over photon energy. The dip is the lowest clear local minimum from 390 to 750 nm, and its place is only rough.", "r²SCAN puts the filled d bands of Ag too high, so any transitions from them begin too low, in a true metal by some tenths of an eV.", "The lowest plasmon is taken as the first energy at which ε₁ rises through zero with an ε₂ under 2, or under 5 if that zero is sharp. The strongest peak of energy loss can lie far higher. Over 8 eV ε₁ often grazes zero, so the plasmon can be many eV wide, and another zero could have counted. Its energy hasn't been tested against measurement."], "values": {"unscreened_plasma_energy_of_free_electrons_eV": 3.27, "least_unscreened_plasma_energy_over_polarisations_eV": 2.82, "polarisation_of_plasmon_and_onset": "along c", "lowest_plasmon_eV": 11.15, "interband_onset_eV": null, "reflectance_percent": {"450 nm": 49, "550 nm": 51, "633 nm": 60, "650 nm": 61}, "permittivity_at_633_nm": {"ε1": -7.3, "ε2": 14}, "dip_in_reflectance": {"wavelength_nm": 440, "reflectance_percent": 48}, "interband_ε2": {"0.5 eV": 90, "0.75 eV": 48, "1 eV": 34, "1.25 eV": 27, "1.5 eV": 21, "2 eV": 13, "3 eV": 11, "5 eV": 4.6}, "plasmonic_quality_−ε1/ε2_at_633_nm": 0.53, "colour_CIELAB": {"L*": 78, "a*": 5, "b*": 4, "C*": 7}, "sunlight_absorbed_by_an_opaque_piece_percent": 37, "daylight_through_a_10_nm_film_percent": 35, "width_of_hyperbolic_range_eV": 0.0, "absorption_of_a_small_sphere_in_water_um2_per_um3": {"400 to 700 nm": 21, "700 to 1350 nm": 5.6}, "mean_interband_ε2_from_800_to_2500_nm": 39}, "structure": {"cell": {"a": 11.37, "b": 12.916, "c": 6.442}, "sites": [["Ba", "8j", 0.2415, 0.1253, 0], ["Ag", "4a", 0, 0, 0.25], ["Ag", "8j", 0.1358, 0.3807, 0], ["Al", "4b", 0.5, 0, 0.25], ["Al", "8g", 0, 0.266, 0.25], ["Al", "8j", 0.1184, 0.8667, 0]], "relaxed_in": "r²SCAN", "starting_structure": "a calculated one from the Alexandria database"}, "ground_state": {"method": "r²SCAN", "program": "dft", "energy_above_hull_meV_per_atom": 59, "magnetic_order": "none"}, "notes_on_the_results": {"notes": ["The free electrons' plasma energy is 3.27 eV (2.8 along a, 3.3 along b and 3.7 along c). The plasmon is given for light polarised along c, where the crystal conducts best. With the transitions between bands, the lowest plasmon lies at 11.15 eV, where that polarisation's ε₁ rises through zero and ε₂, with the free electrons' part, is 0.82.", "For light polarised along c, the ε₂ of the transitions between bands is already over 1 at 0.3 eV, the lowest energy that is looked at, so no onset is given. A clear window, in which it stays under 1 just above the plasmon, is looked for only where the plasmon lies under 5 eV.", "At 633 nm, depending on the polarisation, it reflects 55% along a, 62% along b and 63% along c, a contrast of 8 points.", "The absorption of a small sphere of it in water has no strong, clear peak between 0.5 and 5 eV, but rises to 116 μm² per μm³ by 5 eV. The sphere's plasmon needs ε₁ near −3.5 and a small ε₂.", "From 2.27 eV to 3.31 eV, ε₁ is negative for one polarisation and positive for another. But to count as hyperbolic it has to be larger in size than ε₂ in both, and no such range is 0.05 eV wide. Within that stretch it comes nearest at 3.04 eV, where ε is 2.4 + 11i along a, −4.6 + 10i along b and −5.1 + 11i along c."]}, "run_times": {"this_property": ["r²SCAN single point with independent-particle optics (20 atoms, 144 k-points, 247 bands, k·p interpolation between the k-points): 77 s on 16 vCPUs (AMD EPYC)."]}}